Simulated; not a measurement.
{"formula": "Ba2YNbO6", "space_group": "I4/m", "property": "Raman spectrum", "method": {"name": "harmonic modes at Γ, from force constants, Born charges and Raman tensors by perturbation theory in r²SCAN, with Placzek's formula for a powder's areas at 532 nm and 300 K, off resonance", "program": "The DFT code, with our own scripts for the modes, their symmetries and their areas", "known_error": "In our tests on 40 insulators, half of 110 measured Raman lines were met within 1.4%, and nine in ten within 7%; the line of largest area was the one that is measured strongest in 8 of 10 crystals (whose spectra we took from memory), and no efficiency was set against a measured one."}, "notes": ["Strongest means of largest area. Widths aren't calculated, and a narrow line may stand taller.", "Only a few kinds of bond are examined in naming a mode's motion, so it may also stretch others.", "The remaining notes are on the crystal's structure and ground state.", "In a wide-gap oxide of Ti, V, Nb, Ta, Mo or W, the gap in r²SCAN is typically 0 to 15% below the measured edge of absorption, by our tests."], "caution": "Some of these results are doubtful; see the notes after them.", "values": {"lines_allowed_by_symmetry": 9, "strongest_line_cm-1": 795, "strongest_line_percent_of_area": 25, "strongest_line_efficiency_1e-9_per_cm_per_sr": 74, "total_efficiency_1e-9_per_cm_per_sr": 300, "lines": [{"frequency_cm-1": 24, "symmetry": "Eg", "area_percent_of_strongest": null, "kinetic_energy_and_motion": "O 98%; turns NbO₆ groups"}, {"frequency_cm-1": 100, "symmetry": "Eg", "area_percent_of_strongest": 95, "kinetic_energy_and_motion": "Ba 97%"}, {"frequency_cm-1": 104, "symmetry": "Bg", "area_percent_of_strongest": 54, "kinetic_energy_and_motion": "Ba 99%"}, {"frequency_cm-1": 117, "symmetry": "Ag", "area_percent_of_strongest": 44, "kinetic_energy_and_motion": "O 100%; turns NbO₆ groups"}, {"frequency_cm-1": 376, "symmetry": "Eg", "area_percent_of_strongest": 63, "kinetic_energy_and_motion": "O 99%; bends NbO₆ groups"}, {"frequency_cm-1": 379, "symmetry": "Bg", "area_percent_of_strongest": 39, "kinetic_energy_and_motion": "O 99%; bends NbO₆ groups"}, {"frequency_cm-1": 535, "symmetry": "Ag", "area_percent_of_strongest": "<1", "kinetic_energy_and_motion": "O 100%; stretches Nb–O antisymmetrically"}, {"frequency_cm-1": 536, "symmetry": "Bg", "area_percent_of_strongest": 12, "kinetic_energy_and_motion": "O 100%; stretches Nb–O antisymmetrically"}, {"frequency_cm-1": 795, "symmetry": "Ag", "area_percent_of_strongest": 100, "kinetic_energy_and_motion": "O 100%; stretches Nb–O symmetrically"}], "optical_modes_by_where_symmetry_allows_them": {"Raman": "3Ag + 3Bg + 3Eg", "infrared": "4Au + 5Eu", "neither Raman nor infrared": "Bu"}, "mean_electronic_permittivity": 4.44}, "structure": {"cell": {"a": 5.964, "c": 8.486}, "sites": [["Ba", "4d", 0, 0.5, 0.25], ["Y", "2a", 0, 0, 0], ["Nb", "2b", 0, 0, 0.5], ["O", "4e", 0, 0, 0.2643], ["O", "8h", 0.2375, 0.2917, 0]], "relaxed_in": "r²SCAN", "starting_structure": "a guess, made by putting other elements into another crystal's structure, and relaxing or resizing it with learned potentials"}, "measured": ["The measured highest Raman-active phonon that isn't an LO mode is about 806 cm⁻¹, by Raman scattering, on a polycrystal, for the crystal whose published structure has space group Fm-3m (Solodovnikov et al., Ceramics International, 2026).", "A measured frequency includes anharmonicity, which a harmonic one leaves out, and a mode that the measurement doesn't see can lie higher."], "ground_state": {"method": "r²SCAN", "program": "dft", "energy_above_hull_meV_per_atom": 0, "magnetic_order": "none"}, "notes_on_the_results": {"notes": ["Its lines under 50 cm⁻¹ aren't counted among the strongest, in the shares or in the efficiencies. They lie close to the laser's own line, and their areas go nearly as the inverse square of an unsure frequency. As calculated, and in percent of the strongest line above 50 cm⁻¹, the area is 431 at 24 cm⁻¹.", "The line at 100 cm⁻¹ is 95% as strong as the strongest, so a small error could make them change places.", "In the vibration at 795 cm⁻¹, with the largest move of an atom taken as 0.1 Å, the first-order changes of length include +0.10 Å for Nb–O (2.00 Å long) and −0.10 Å for Y–O (2.24 Å long).", "For the three strongest lines above 50 cm⁻¹, the sites with at least 15% of the kinetic energy are: O2 (66%) and O1 (34%) in the Ag line at 795 cm⁻¹; Ba (97%) in the Eg line at 100 cm⁻¹; O2 (51%) and O1 (48%) in the Eg line at 376 cm⁻¹. An element's sites are numbered in the structure's order.", "A separate calculation of its harmonic spectrum, by frozen waves, found no imaginary mode at its own wavevectors."]}, "run_times": {"this_property": ["r²SCAN DFPT Γ-point phonons, permittivity and Born charges with their ground state (10 atoms, 4×4×4 k-mesh, further k-points of its own for the field's response): 17 s on 16 vCPUs (Intel Xeon).", "r²SCAN DFPT Raman tensors and χ⁽²⁾ with their ground state (10 atoms, 3×3×3 k-mesh, 5×5×5 k-mesh for the density and further k-points of its own for the field's response): 23 s on 16 vCPUs (AMD EPYC).", "Together these used 11 vCPU-minutes."]}}